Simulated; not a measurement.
{"formula": "SrMgIn4", "space_group": "Immm", "property": "optical response and colour of a metal", "method": {"name": "r²SCAN", "program": "dft", "known_error": "In our tests on 21 metals, its reflectance near 633 nm missed the measured one by 4 percentage points in the median, but by 19 to 28 in copper, TiN and AuAl₂, and in an earlier test by 38 in VN."}, "notes": ["The spectrum is that of independent particles, without local fields or spin–orbit coupling. The free electrons' damping isn't calculated, but taken as 0.1 eV. The transitions between bands are smeared by 0.1 eV, and their lifetimes, which would smooth peaks and dips, are left out.", "A reflectance is a flat surface's at normal incidence, and the colour is that of its mirror reflection in daylight. They and ε are means over polarisations. The film is free-standing and has that mean ε, and the sunlight is AM1.5G. The sphere is far smaller than the wavelength, and a value for a range is a mean over photon energy.", "The lowest plasmon is taken as the first energy at which ε₁ rises through zero with an ε₂ under 2, or under 5 if that zero is sharp. The strongest peak of energy loss can lie far higher. Over 8 eV ε₁ often grazes zero, so the plasmon can be many eV wide, and another zero could have counted. Its energy hasn't been tested against measurement."], "structure": {"cell": {"a": 4.678, "b": 7.8, "c": 9.102}, "sites": [["Sr", "2a", 0, 0, 0], ["Mg", "2d", 0.5, 0, 0.5], ["In", "8l", 0, 0.1949, 0.3383]], "relaxed_in": "r²SCAN", "starting_structure": "a calculated one from the Alexandria database"}, "values": {"unscreened_plasma_energy_of_free_electrons_eV": 4.72, "least_unscreened_plasma_energy_over_polarisations_eV": 4.03, "polarisation_of_plasmon_and_onset": "along a", "lowest_plasmon_eV": 11.08, "interband_onset_eV": null, "reflectance_percent": {"450 nm": 70, "550 nm": 68, "633 nm": 69, "650 nm": 68}, "permittivity_at_633_nm": {"ε1": -14, "ε2": 33}, "interband_ε2": {"0.5 eV": 25, "0.75 eV": 27, "1 eV": 35, "1.25 eV": 39, "1.5 eV": 43, "2 eV": 31, "3 eV": 12, "5 eV": 3.2}, "plasmonic_quality_−ε1/ε2_at_633_nm": 0.44, "colour_CIELAB": {"L*": 86, "a*": 1, "b*": -1, "C*": 1}, "sunlight_absorbed_by_an_opaque_piece_percent": 34, "daylight_through_a_10_nm_film_percent": 15, "width_of_hyperbolic_range_eV": 0.0, "absorption_of_a_small_sphere_in_water_um2_per_um3": {"400 to 700 nm": 10, "700 to 1350 nm": 3.6}, "mean_interband_ε2_from_800_to_2500_nm": 34}, "ground_state": {"method": "r²SCAN", "program": "dft", "energy_above_hull_meV_per_atom": 35, "magnetic_order": "none"}, "notes_on_the_results": {"notes": ["The free electrons' plasma energy is 4.72 eV (5.1 along a, 4.0 along b and 5.0 along c). The plasmon is given for light polarised along a, where the crystal conducts best. That polarisation's ε₁ first rises through zero at 1.01 eV, but with an ε₂ of 26 that is too damped to count as a plasmon. The lowest zero that is sharp, or has little loss, is the plasmon at 11.08 eV.", "Up to 8 eV, the mean ε₂ of the transitions between bands has a local peak of 43 at 1.6 eV. For light polarised along a, the ε₂ of the transitions between bands is already over 1 at 0.3 eV, the lowest energy that is looked at, so no onset is given. A clear window, in which it stays under 1 just above the plasmon, is looked for only where the plasmon lies under 5 eV.", "At 633 nm, by axis, ε is −11 + 35i along a, −0.29 + 27i along b and −32 + 36i along c. Depending on the polarisation, it reflects 68% along a, 59% along b and 79% along c, a contrast of 20 points.", "The absorption of a small sphere of it in water has no strong, clear peak between 0.5 and 5 eV, but rises to 161 μm² per μm³ by 5 eV. The sphere's plasmon needs ε₁ near −3.5 and a small ε₂.", "From 1.48 eV to 1.94 eV, ε₁ is negative for one polarisation and positive for another, and that is the widest of several such stretches. But to count as hyperbolic it has to be larger in size than ε₂ in both, and no such range is 0.05 eV wide. Within that stretch it comes nearest at 1.62 eV, where ε is 12 + 39i along a, 4.0 + 26i along b and −21 + 67i along c."]}, "run_times": {"this_property": ["r²SCAN single point with independent-particle optics (6 atoms, 360 k-points, 88 bands, k·p interpolation between the k-points): 1.7 min on 4 vCPUs (AMD EPYC)."]}}